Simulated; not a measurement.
{"material": "amorphous SiO₂/largely crystalline HfO₂ with an oxide layer of 50% Al and 50% Y", "family": "dipole layers between amorphous silica and largely crystalline hafnia", "design": {"dopant": "Y", "codopant": "Al", "share": 50}, "added_cations_1e14_per_cm2": {"Al": 3.63, "Y": 3.63}, "method": "Learned potentials made this structure. NEP89 quenched the two films, and PET-MAD relaxed them, and then, with every mass set to 25 u, melted the middle of the stack at 5000 K, held it at 3200 K for 4.5 ps, cooled it to 1400 K in 9 ps and then to 100 K, and relaxed it. r²SCAN at 500 eV (PAW, Γ point, dipole correction) then relaxed it for up to 12 steps, towards 0.12 eV/Å. Atoms tagged 0 stayed where the potentials put them, and those tagged 2 moved as one body. The undoped stacks' and crystalline oxides' values were calculated beforehand in the DFT code, with the same PAW files. A threshold shift is the vacuum step of a blank, which is the same stack with a layer of HfO₂, less this stack's.", "check_against_measurements": "This method missed its check: for six elements, differences between mean shifts were 0.32 V off, where 0.25 was allowed and predicting no change gives 0.44. That supports a large change's direction, and not its size. The other quantities are unchecked. Measured with Al alone, in other stacks: +40 mV for each 10¹⁴/cm² (Suarez-Segovia et al., IEEE Electron Device Letters), and +0.12 V for 0.56 nm of its oxide (Zheng et al., IEEE Transactions on Electron Devices, 2022). Measured with Y alone, in other stacks: −0.14 V for 0.1 nm of its oxide, and −0.22 V for 0.7 nm (Zheng et al., IEEE Transactions on Electron Devices, 2022).", "limits": "There is no silicon channel, gate metal or fixed charge, and the layer was put at the interface by hand. The potentials have no explicit long-range electrostatics. PET-MAD's energies favour large dipoles more than r²SCAN's do, so it probably exaggerates differences between layers. The slab's free faces can set its gap. The melt's height is fixed by an assumed volume for each oxide, which the added thickness mostly repeats.", "note": "This is one small glass. Its step scatters from glass to glass by 0.6 to 1.2 V, depending on the layer, so only the mean of many is a prediction. A state's shares are as the DFT code divides it among the atoms, and another division would give other shares.", "zero_of_the_shifts": "The blank only adds HfO₂ to HfO₂, which should shift nothing, yet its vacuum step lies 0.26 ± 0.05 V from that of the stack with no layer, for an unknown cause. So the zero of these shifts is unsure by about that much, and those from the blank were mostly more negative than the measured ones. This layer's mean shift is negative from the blank and positive from the stack with no layer, so the calculation doesn't show which way it moves a threshold.", "threshold_shift_of_all_cells_V": {"mean": -0.181, "standard_error": 0.07, "cells": 128, "mean_from_the_stack_with_no_layer": 0.084}, "r2SCAN": {"vacuum_step_hafnia_less_silica_eV": -1.205, "slab_gap_eV": 4.504, "highest_filled_state_shares": {"Si": 0.0, "O": 0.95, "Hf": 0.04, "Al": 0.0, "Y": 0.0}, "lowest_empty_state_shares": {"Si": 0.0, "O": 0.39, "Hf": 0.61, "Al": 0.0, "Y": 0.0}, "threshold_shift_V": -1.1, "largest_force_left_eV_per_angstrom": 0.19, "dopants": {"Al": {"effective_coordination_number": 4.53, "oxygen_bond_angstrom": 1.838, "share_of_its_oxygens_on_Si": 0.4, "share_of_its_oxygens_on_Hf": 0.6}, "Y": {"effective_coordination_number": 4.74, "oxygen_bond_angstrom": 2.247, "share_of_its_oxygens_on_Si": 0.5, "share_of_its_oxygens_on_Hf": 0.38}}, "Si_O_Si_bridges": 40, "oxygens_on_one_Si": 15, "O_O_bonds": 0}, "structure_from_the_learned_potentials": {"cell_angstrom": [10.5, 10.5, 29.0], "elements": "Si O Si Si Si O O Si O O Si O O O O O Si O Si O O O O Si O Si Si O O O O Si O O O Si Si Si O O O Si Si Si Si O Si O O O O O O Si O O Si O O O O O O O O O Si O O Si O O Hf Hf O O O O Hf O Hf O O O O O O O Hf O O O O Hf Hf O O O Hf Hf O O Hf Hf O O O Hf O O O O O O O Hf Hf O Hf O O O O O O O O Hf O Hf O Hf Hf O O Hf O Hf O Hf O Hf Hf O O Al O O O Y O O O Al O Y Al Y O Y O O Al O", "tags": "00010100000110000111010101100011010000111011011010101100001101001110101121222121112211121121222212212221221122112221221111221112121121122122111111111111111111111111", "positions_angstrom": [[4.517, 4.554, 6.272], [3.075, 4.313, 6.965], [4.161, 9.939, 6.289], [9.224, 3.943, 14.627], [8.043, 7.101, 6.354], [4.341, 0.746, 10.266], [4.951, 3.144, 5.615], [3.866, 0.668, 8.77], [1.1, 3.578, 8.632], [8.564, 9.489, 8.72], [5.426, 1.963, 6.632], [9.856, 3.954, 13.064], [10.489, 5.991, 11.66], [9.339, 2.092, 8.36], [1.422, 2.11, 6.524], [8.844, 5.83, 5.758], [1.598, 0.598, 7.105], [9.1, 2.302, 14.72], [2.781, 0.548, 16.392], [1.278, 0.775, 12.145], [9.036, 8.365, 6.416], [6.386, 7.198, 12.483], [6.899, 2.22, 7.198], [0.23, 10.079, 12.215], [2.257, 0.732, 8.583], [7.841, 8.114, 12.567], [8.299, 9.794, 10.286], [7.51, 6.721, 7.852], [4.508, 1.939, 7.986], [8.569, 0.456, 6.463], [3.731, 7.328, 12.653], [0.152, 7.143, 12.819], [5.689, 4.797, 7.378], [1.734, 0.54, 17.63], [2.621, 10.382, 6.069], [6.006, 6.187, 8.151], [9.541, 4.578, 6.473], [8.461, 1.982, 6.978], [6.996, 0.248, 10.469], [5.933, 6.014, 9.838], [9.573, 10.393, 11.109], [9.264, 9.726, 7.253], [6.276, 5.698, 11.433], [4.955, 8.278, 12.811], [1.624, 3.633, 7.079], [2.737, 3.394, 13.541], [0.273, 10.053, 15.284], [5.227, 0.574, 5.817], [8.084, 8.333, 10.986], [0.638, 4.596, 6.214], [5.168, 9.308, 11.631], [5.017, 7.252, 7.43], [0.714, 8.514, 12.137], [5.552, 0.344, 11.254], [9.304, 4.631, 8.107], [4.519, 5.859, 5.28], [5.155, 7.275, 5.803], [0.322, 10.137, 7.298], [7.861, 5.235, 11.546], [3.616, 1.883, 16.046], [6.736, 7.377, 5.42], [5.017, 9.05, 14.295], [4.384, 8.617, 5.382], [4.37, 9.854, 7.928], [0.654, 8.628, 15.975], [9.746, 3.662, 10.552], [9.415, 4.765, 11.688], [8.979, 3.137, 5.957], [7.456, 9.44, 13.338], [10.008, 3.449, 8.992], [5.236, 4.876, 12.314], [9.093, 7.391, 13.285], [3.662, 2.936, 22.199], [1.906, 6.718, 19.492], [8.905, 1.525, 21.714], [3.664, 1.563, 23.674], [1.915, 4.053, 21.897], [6.146, 10.434, 18.86], [0.163, 2.939, 22.195], [8.894, 2.449, 17.968], [5.212, 1.413, 19.669], [7.101, 5.35, 19.898], [5.411, 1.525, 21.713], [3.66, 6.823, 23.644], [7.237, 9.877, 16.233], [9.805, 0.208, 16.38], [8.683, 10.235, 18.684], [1.917, 9.31, 21.885], [5.383, 6.551, 19.484], [7.243, 2.443, 20.067], [7.163, 4.384, 23.718], [9.007, 7.87, 17.955], [3.659, 4.381, 23.72], [0.166, 8.193, 22.166], [5.411, 5.532, 23.283], [8.911, 4.051, 21.903], [6.441, 1.286, 14.953], [3.668, 9.619, 23.704], [8.916, 0.269, 23.291], [0.076, 9.3, 18.272], [5.41, 4.051, 21.907], [0.165, 4.384, 23.712], [7.165, 8.19, 22.17], [7.225, 3.828, 18.486], [0.162, 6.823, 23.637], [5.408, 6.778, 21.691], [3.572, 2.693, 20.094], [8.91, 6.542, 19.522], [5.42, 9.308, 21.888], [1.915, 6.783, 21.687], [3.556, 0.208, 19.409], [4.744, 4.499, 15.239], [7.16, 1.565, 23.675], [0.167, 9.621, 23.704], [0.165, 1.564, 23.664], [9.143, 1.391, 19.685], [3.667, 8.191, 22.167], [7.16, 6.824, 23.646], [6.483, 5.308, 15.782], [3.768, 7.96, 20.071], [3.564, 5.565, 19.128], [0.373, 0.208, 19.706], [8.907, 6.78, 21.688], [7.169, 9.62, 23.709], [0.272, 5.484, 19.525], [1.309, 6.0, 17.194], [0.072, 7.991, 19.986], [1.914, 5.532, 23.276], [6.104, 7.206, 15.673], [7.16, 2.937, 22.2], [0.159, 2.712, 20.068], [8.046, 1.495, 16.215], [8.912, 5.531, 23.278], [3.269, 7.041, 15.56], [7.11, 7.88, 19.873], [5.418, 0.269, 23.292], [1.918, 1.527, 21.712], [0.196, 4.396, 17.717], [8.915, 9.308, 21.886], [1.918, 0.269, 23.289], [5.095, 8.075, 17.916], [1.9, 1.629, 19.462], [7.194, 9.007, 18.053], [5.436, 2.753, 18.234], [3.723, 9.704, 16.648], [6.497, 10.061, 14.634], [1.081, 6.6, 14.057], [2.006, 8.379, 18.326], [5.474, 1.301, 12.504], [4.773, 2.496, 14.108], [1.797, 3.199, 18.032], [8.778, 5.133, 17.981], [7.199, 3.395, 16.438], [1.526, 7.084, 15.789], [10.423, 4.204, 15.679], [3.388, 5.532, 13.699], [4.601, 8.123, 16.013], [3.826, 3.954, 17.514], [5.823, 5.321, 17.74], [1.011, 2.235, 13.629], [8.031, 4.995, 14.544], [10.156, 10.164, 13.791], [3.66, 9.12, 18.596], [1.696, 0.429, 15.093]]}, "structure_after_r2SCAN": {"cell_angstrom": [10.5, 10.5, 29.0], "elements": "Si O Si Si Si O O Si O O Si O O O O O Si O Si O O O O Si O Si Si O O O O Si O O O Si Si Si O O O Si Si Si Si O Si O O O O O O Si O O Si O O O O O O O O O Si O O Si O O Hf Hf O O O O Hf O Hf O O O O O O O Hf O O O O Hf Hf O O O Hf Hf O O Hf Hf O O O Hf O O O O O O O Hf Hf O Hf O O O O O O O O Hf O Hf O Hf Hf O O Hf O Hf O Hf O Hf Hf O O Al O O O Y O O O Al O Y Al Y O Y O O Al O", "tags": "00010100000110000111010101100011010000111011011010101100001101001110101121222121112211121121222212212221221122112221221111221112121121122122111111111111111111111111", "positions_angstrom": [[4.517, 4.554, 6.272], [3.075, 4.313, 6.965], [4.161, 9.939, 6.289], [9.053, 3.896, 14.483], [8.043, 7.101, 6.354], [4.321, 0.778, 10.282], [4.951, 3.144, 5.615], [3.866, 0.668, 8.77], [1.1, 3.578, 8.632], [8.564, 9.489, 8.72], [5.426, 1.963, 6.632], [9.823, 3.972, 12.987], [10.382, 5.997, 11.514], [9.339, 2.092, 8.36], [1.422, 2.11, 6.524], [8.844, 5.83, 5.758], [1.598, 0.598, 7.105], [8.883, 2.256, 14.462], [2.587, 0.503, 16.028], [1.204, 0.742, 12.024], [9.036, 8.365, 6.416], [6.303, 7.046, 12.367], [6.899, 2.22, 7.198], [0.152, 10.054, 12.062], [2.257, 0.732, 8.583], [7.723, 8.035, 12.473], [8.237, 9.732, 10.256], [7.51, 6.721, 7.852], [4.508, 1.939, 7.986], [8.569, 0.456, 6.463], [3.666, 7.077, 12.315], [0.031, 7.128, 12.688], [5.689, 4.797, 7.378], [1.551, 0.512, 17.273], [2.621, 10.382, 6.069], [6.006, 6.187, 8.151], [9.541, 4.578, 6.473], [8.461, 1.982, 6.978], [6.91, 0.155, 10.427], [5.872, 5.96, 9.804], [9.507, 10.402, 10.977], [9.264, 9.726, 7.253], [6.226, 5.54, 11.366], [4.836, 8.081, 12.544], [1.624, 3.633, 7.079], [2.565, 3.409, 13.234], [0.046, 9.973, 15.018], [5.227, 0.574, 5.817], [8.043, 8.25, 10.903], [0.638, 4.596, 6.214], [5.045, 9.029, 11.278], [5.017, 7.252, 7.43], [0.63, 8.482, 12.007], [5.467, 0.084, 11.168], [9.304, 4.631, 8.107], [4.519, 5.859, 5.28], [5.155, 7.275, 5.803], [0.322, 10.137, 7.298], [7.814, 5.128, 11.415], [3.34, 1.856, 15.585], [6.736, 7.377, 5.42], [4.799, 8.921, 13.969], [4.384, 8.617, 5.382], [4.37, 9.854, 7.928], [0.393, 8.546, 15.71], [9.753, 3.588, 10.546], [9.368, 4.732, 11.611], [8.979, 3.137, 5.957], [7.244, 9.379, 13.118], [10.008, 3.449, 8.992], [5.26, 4.599, 12.221], [8.99, 7.362, 13.204], [3.416, 2.908, 21.817], [1.67, 6.671, 19.103], [8.659, 1.497, 21.332], [3.418, 1.536, 23.292], [1.669, 4.026, 21.515], [5.882, 10.393, 18.437], [-0.083, 2.912, 21.813], [8.726, 2.469, 17.643], [4.99, 1.37, 19.281], [6.858, 5.324, 19.599], [5.165, 1.498, 21.331], [3.414, 6.796, 23.263], [6.928, 9.934, 15.802], [9.6, 0.157, 16.105], [8.39, 10.24, 18.266], [1.671, 9.283, 21.503], [5.155, 6.541, 19.146], [6.999, 2.392, 19.694], [6.917, 4.357, 23.336], [8.75, 7.861, 17.572], [3.413, 4.354, 23.338], [-0.08, 8.166, 21.784], [5.165, 5.504, 22.901], [8.665, 4.023, 21.521], [6.19, 1.451, 14.752], [3.422, 9.592, 23.322], [8.67, 0.242, 22.909], [-0.191, 9.264, 17.913], [5.164, 4.024, 21.526], [-0.081, 4.356, 23.33], [6.919, 8.163, 21.788], [6.98, 3.828, 18.179], [-0.084, 6.796, 23.255], [5.162, 6.751, 21.309], [3.35, 2.656, 19.714], [8.654, 6.544, 19.164], [5.174, 9.281, 21.506], [1.669, 6.756, 21.305], [3.324, 0.165, 19.063], [4.522, 4.497, 14.991], [6.914, 1.538, 23.293], [-0.079, 9.594, 23.322], [-0.081, 1.537, 23.283], [8.9, 1.341, 19.317], [3.421, 8.164, 21.785], [6.914, 6.796, 23.264], [6.294, 5.294, 15.493], [3.51, 7.941, 19.694], [3.348, 5.529, 18.832], [0.115, 0.19, 19.326], [8.661, 6.752, 21.306], [6.923, 9.593, 23.327], [0.013, 5.458, 19.273], [1.125, 5.885, 17.014], [-0.17, 7.973, 19.601], [1.668, 5.504, 22.894], [5.994, 7.216, 15.455], [6.914, 2.91, 21.818], [-0.088, 2.726, 19.637], [7.815, 1.456, 15.951], [8.666, 5.504, 22.896], [3.088, 7.006, 15.353], [6.869, 7.865, 19.472], [5.172, 0.242, 22.91], [1.672, 1.5, 21.33], [-0.078, 4.212, 17.618], [8.669, 9.281, 21.504], [1.672, 0.242, 22.908], [4.858, 8.05, 17.573], [1.694, 1.57, 19.093], [6.928, 8.972, 17.579], [5.211, 2.719, 17.849], [3.55, 9.69, 16.298], [6.135, 10.269, 14.144], [0.944, 6.545, 13.914], [1.779, 8.334, 17.914], [5.368, 0.749, 12.617], [4.611, 2.593, 13.74], [1.622, 3.12, 17.695], [8.542, 5.123, 17.688], [7.032, 3.427, 16.149], [1.356, 7.046, 15.679], [10.237, 4.086, 15.555], [3.084, 5.508, 13.546], [4.444, 8.105, 15.688], [3.59, 3.964, 17.218], [5.6, 5.311, 17.434], [0.892, 2.21, 13.501], [7.891, 4.975, 14.307], [9.918, 10.102, 13.546], [3.43, 9.091, 18.225], [1.486, 0.278, 14.779]]}, "run_times": ["melt and quench of 2 cells with the learned potential PET-MAD, 64 runs (164 atoms): 1,967 to 5,320 s each on 4 vCPUs (AMD EPYC, Intel Xeon).", "r²SCAN relaxation, 128 runs (164 atoms): 101 to 835 s each on 16 vCPUs (AMD EPYC, Intel Xeon).", "HSE06 single point, 4 runs (164 atoms): 487 to 615 s each on 16 vCPUs (AMD EPYC)."]}